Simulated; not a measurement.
{"formula": "K4Si23", "space_group": "Pm-3n", "property": "sound speeds, the Debye temperature, and rough estimates of the thermal conductivity", "method": {"name": "Christoffel's equation for sound, starting from the crystal as relaxed in vdW-DF3-opt2", "program": "VASP 6.6.1", "run_in": "vdW-DF3-opt2", "by_quantity": ["Debye temperature, longitudinal speed of sound, transverse speed of sound: vdW-DF3-opt2, from the elastic constants"], "in_general": "The elastic constants, from strained cells in the ground state's own method, give the speeds and the Debye temperature. Cahill's model gives the conductivity of a glass, and Slack's formula a rough one for the crystal, with no scattering calculated and the anharmonicity guessed from Poisson's ratio. In our test on 51 measured crystals, with r²SCAN's elastic constants, Slack's was typically off by a factor of 2.6, either way. The ground state's own program gives the stresses. Our own scripts fit the elastic constants to them, and apply the published formulas."}, "structure": {"cell": {"a": 10.293}, "sites": [["K", "2a", 0, 0, 0], ["K", "6c", 0.25, 0, 0.5], ["Si", "6d", 0.25, 0.5, 0], ["Si", "16i", 0.1848, 0.1848, 0.1848], ["Si", "24k", 0, 0.1182, 0.3069]], "relaxed_in": "vdW-DF3-opt2", "starting_structure": "a calculated one from the Materials Project"}, "values": {"longitudinal_sound_speed_of_a_polycrystal_in_km/s": 7.67, "shear_sound_speed_of_a_polycrystal_in_km/s": 4.59, "Debye_mean_of_the_sound_speeds_in_km/s": 5.08, "highest_sound_speed_in_any_direction_in_km/s": 7.84, "lowest_sound_speed_in_any_direction_in_km/s": 4.29, "acoustic_impedance_of_a_polycrystal_in_MRayl": 18.7, "Debye_temperature_from_the_elastic_constants_in_K": 555, "least_lattice_thermal_conductivity_at_300_K_by_Cahill's_model_in_W/(m_K)": 1.04, "lattice_thermal_conductivity_at_300_K_by_Slack's_formula_in_W/(m_K)": null}, "notes_on_the_results": {"notes": ["Sound, from the elastic constants by VASP's vdW-DF3-opt2: in a polycrystal 7.67 km/s lengthwise and 4.59 in shear, from a bulk modulus of 74.9 GPa, a shear modulus of 51.5 GPa and a density of 2.44 g/cm³. Its acoustic impedance is 18.7 MRayl.", "The three waves' speeds in km/s are 7.43, 4.81 and 4.81 along a. Over all directions they range from 4.29 to 7.84.", "Debye temperature: 555 K, from a mean speed of 5.08 km/s, which is over the single crystal's directions and weights the slowest waves most.", "Cahill's model gives 1.04 W/(m K) at 300 K for the conductivity that its lattice would have as a glass, which is roughly the least that it could have.", "In vdW-DF3-opt2 it is a metal, whose electrons carry and scatter heat, so Slack's estimate is left out."]}, "run_times": {"this_calculation": ["The learned potential PET-OMat, finite-difference Hessian to precondition DFT's relaxation, 2 runs (54 atoms): 13 s each on 4 vCPUs (Intel Xeon).", "VASP, vdW-DF3-opt2 relaxation in a fixed cell for the elastic constants, 2 runs (54 atoms, 6×6×6 k-mesh): 71 min (4 steps) and 85 min (5 steps) on 32 vCPUs (AMD EPYC).", "Together these used 83 vCPU-hours."]}}